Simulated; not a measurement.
{"formula": "ErSCl", "space_group": "Pmmn", "property": "effective masses", "method": {"name": "r²SCAN+rVV10 without spin–orbit coupling or phonons, as the bare bands' conductivity masses, averaged over each edge's carriers at 300 K", "program": "Our DFT code and BoltzTraP2 26.3.1", "known_error": "We have no test with 4f electrons in the core, and in our tests against HSE06 with spin–orbit coupling, r²SCAN's mean masses were 8% off for the electrons of 12 semiconductors and 13% off for the holes of nine, which were mostly too light."}, "notes": ["The layers lie in the ab plane.", "A carrier's mass is the harmonic mean over directions.", "The distance to the next band is the least at one k-point, among the states within 0.1 eV of the edge.", "Real 4f levels, which are left out, can lie within the gap, and then take the place of a band edge.", "Values are capped at 50 mₑ. A heavier mass is only rough, and the interpolation's noise can make it far too light.", "Coordinates of k are in the reciprocal axes of the conventional cell.", "The remaining notes are on the crystal's structure and ground state.", "Er is calculated as trivalent, with its 4f electrons held in the core, so their moment and levels are left out. Its PAW file is pslibrary's, regenerated with an added f projector that was set by agreement with VASP.", "The gap in r²SCAN+rVV10 is usually too narrow, but the 4f levels that are left out, above all Pr's and Tb's, can really lie inside a wide gap, and make the real one narrower still."], "structure": {"origin_choice": 2, "cell": {"a": 3.926, "b": 5.295, "c": 7.424}, "sites": [["Er", "2a", 0.25, 0.25, 0.153], ["S", "2b", 0.25, 0.75, 0.099], ["Cl", "2b", 0.25, 0.75, 0.6121]], "relaxed_in": "r²SCAN+rVV10", "starting_structure": "a calculated one from the Materials Project"}, "values": {"electron_mass_mₑ": 0.75, "electron_masses_by_direction_mₑ": {"along a": 0.46, "along c": 0.82, "along b": 1.6}, "electron_mass_within_layers_mₑ": 0.71, "electron_density_of_states_mass_mₑ": 0.9, "effective_density_of_conduction_states_at_300_K_per_cm3": 2.1e+19, "conduction_bottom_at": "Γ", "distance_to_the_next_conduction_band_eV": 0.1, "hole_mass_mₑ": 0.65, "hole_masses_by_direction_mₑ": {"along b": 0.27, "along a": 1.1, "along c": "over 50"}, "hole_mass_within_layers_mₑ": 0.43, "hole_density_of_states_mass_mₑ": 2.3, "effective_density_of_valence_states_at_300_K_per_cm3": 8.8e+19, "valence_top_at": "zone-boundary point k = (0, 0, 0.5)", "distance_to_the_next_valence_band_eV": 0.01}, "ground_state": {"method": "r²SCAN+rVV10", "program": "our DFT code", "energy_above_hull_meV_per_atom": 0, "magnetic_order_without_4f_moments": "none"}, "repeats": [{"of": "a calculation of effective masses", "report": ["Carrier masses, on the structure that our DFT code relaxed, by BoltzTraP2 on VASP's bands in r²SCAN+rVV10 without spin–orbit coupling, whose gap is 3.25 eV. They are averaged over the carriers in all of a band edge's valleys at 300 K, with one relaxation time. Below, k is in the reciprocal axes of the conventional cell.", "Electrons, whose edge lies at Γ: 0.47 mₑ along a, 0.83 along c and 1.56 along b, with a harmonic mean of 0.75. Within the layers the mass runs from 0.47 mₑ along a to 1.56 along b, with a harmonic mean of 0.72. Their density-of-states mass, with all bands and valleys, is 0.91 mₑ. At the edge's own wavevector, the next band lies 0.69 eV higher. Among the states within 0.1 eV of the edge, that vertical distance falls to about 0.10 eV.", "Holes, whose edge lies at the zone-boundary point k = (0, 0, 0.5): 0.29 mₑ along b, 1.01 along a and 890 along c, with a harmonic mean of 0.67. Within the layers the mass runs from 0.29 mₑ along b to 1.01 along a, with a harmonic mean of 0.45. Their band comes within 0.02 eV of that edge at Γ, where the gap counts as direct. Their density-of-states mass, with all bands and valleys, is 2.41 mₑ. At the edge's own wavevector, the next band lies 0.04 eV lower. Among the states within 0.1 eV of the edge, that vertical distance falls to zero.", "A mass over 50 mₑ is only rough, and the interpolation's noise can make it far too light.", "Each run chooses its own uniform k-mesh, which here has 336 points, so part of any difference from another run may be the mesh's.", "The f projector that our DFT code uses for Er was set by agreement with VASP, so the two codes aren't wholly independent here."], "run_times": {"this_calculation": ["BoltzTraP2, band interpolation and Boltzmann transport (6 atoms, 5 bands, 833 irreducible k-points): 51 s on 4 vCPUs (AMD EPYC)."]}}], "notes_on_the_results": {"notes": ["The valence band comes within 0.02 eV of its top at Γ too.", "Holes, whose edge lies at the zone-boundary point k = (0, 0, 0.5): 0.27 mₑ along b, 1.06 along a and 1200 along c, with a harmonic mean of 0.65. Within the layers the mass runs from 0.27 mₑ along b to 1.06 along a, with a harmonic mean of 0.43. Their band comes within 0.02 eV of that edge at Γ, where the gap counts as direct. Their density-of-states mass, with all bands and valleys, is 2.31 mₑ. At the edge's own wavevector, the next band lies 0.05 eV lower. Among the states within 0.1 eV of the edge, that vertical distance falls to about 0.01 eV."]}, "run_times": {"this_property": ["Our DFT code, r²SCAN+rVV10 single point with band energies, 2 runs (6 atoms, 72 k-points): 6 s (bands at 72 k-points) and 6 s (bands at 1 k-point) on 4 vCPUs (AMD EPYC).", "Our DFT code, r²SCAN+rVV10 single point with band energies, 5 runs (6 atoms, 72 k-points): from 5 s (bands at 250 k-points) to 7 s (bands at 249 k-points) on 16 vCPUs (AMD EPYC), summing to 28 s.", "BoltzTraP2, band interpolation and Boltzmann transport (6 atoms, 5 bands, 818 irreducible k-points): 44 s on 4 vCPUs (AMD EPYC).", "Together these used 11 vCPU-minutes."]}}